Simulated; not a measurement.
{"formula": "CsNO3", "space_group": "P3_1", "property": "relaxed structure and ground state", "method": {"name": "r²SCAN", "program": "dft", "in_general": "The crystal is relaxed with density functional theory in a plane-wave PAW code, using r²SCAN, a meta-GGA functional, with spin. DFT starts from a learned potential's guess (PET-MAD or PET-OMat) where that lies near the starting structure, and from the starting structure too where the guess goes far. A few collinear magnetic orders are tried wherever a moment survives, and the relaxation keeps the starting symmetry unless such an order lowers it. All this is at 0 K, for perfectly ordered crystals, without zero-point energy, spin–orbit coupling, a Hubbard U or long-range dispersion forces."}, "structure": {"cell": {"a": 10.881, "c": 7.709}, "sites": [["Cs", "3a", 0.0988, 0.2208, 0], ["Cs", "3a", 0.1099, 0.5548, 0.3496], ["Cs", "3a", 0.4455, 0.2296, 0.3709], ["N", "3a", 0.0963, 0.8981, 0.1346], ["N", "3a", 0.1358, 0.5978, 0.8249], ["N", "3a", 0.4673, 0.2269, 0.9029], ["O", "3a", 0.0132, 0.2347, 0.4285], ["O", "3a", 0.0687, 0.8173, 0.2617], ["O", "3a", 0.0761, 0.4678, 0.7979], ["O", "3a", 0.1018, 0.6475, 0.9511], ["O", "3a", 0.1099, 0.1059, 0.3773], ["O", "3a", 0.2326, 0.6825, 0.7237], ["O", "3a", 0.4221, 0.3088, 0.9417], ["O", "3a", 0.4228, 0.1488, 0.7724], ["O", "3a", 0.5601, 0.2232, -0.0025]], "relaxed_in": "r²SCAN", "starting_structure": "a calculated one from the Materials Project", "before_relaxation": {"space_group": "P3_1", "cell": {"a": 10.846, "c": 7.681}, "sites": [["Cs", "3a", 0.099, 0.2217, 0], ["Cs", "3a", 0.1089, 0.5537, 0.3512], ["Cs", "3a", 0.4451, 0.2305, 0.3765], ["N", "3a", 0.0977, 0.8997, 0.1348], ["N", "3a", 0.136, 0.5983, 0.8257], ["N", "3a", 0.4677, 0.2278, 0.9083], ["O", "3a", 0.0091, 0.2324, 0.4275], ["O", "3a", 0.0718, 0.8179, 0.2624], ["O", "3a", 0.0745, 0.4668, 0.8003], ["O", "3a", 0.103, 0.6503, 0.9523], ["O", "3a", 0.1097, 0.1049, 0.3781], ["O", "3a", 0.2337, 0.6821, 0.7225], ["O", "3a", 0.4222, 0.3107, 0.9466], ["O", "3a", 0.4229, 0.1486, 0.7768], ["O", "3a", 0.561, 0.224, 0.0044]]}}, "values": {"volume_Å3_per_atom": 17.56, "density_g_per_cm3": 3.69, "formation_energy_eV_per_atom": -1.072, "cohesive_energy_eV_per_atom": 3.87, "band_gap_eV": 3.99, "least_direct_gap_eV": 4.0, "magnetic_order": "none"}, "notes_on_the_results": {"notes": ["Relaxed CsNO₃: space group P3_1, 45 atoms in the primitive cell, 17.56 Å³ per atom, 3.69 g/cm³", "Neighbours: Cs1 and Cs3 have 12 O at 3.13 to 3.57 Å [more O from 4.17 Å]. Cs2 has 11 O at 3.15 to 3.55 Å [1 more O at 3.74 Å]. N1, N2 and N3 have 3 O at 1.24 to 1.26 Å. O1, O2, O4, O5, O6, O7, O8 and O9 have 1 N at 1.25 to 1.26 Å and 4 Cs at 3.13 to 3.57 Å. O3 has 1 N at 1.24 Å and 3 Cs (1 at 3.16, 1 at 3.22 and 1 at 3.55 Å). The shortest Cs–N distance is 3.59 Å.", "Formation energy: −1.072 eV per atom, from bcc Cs (space group Im-3m), N₂ molecules and O₂ molecules.", "Magnetism: no moments survive from a start with parallel spins.", "Band gap (r²SCAN): 3.99 eV, indirect, from M to L. The least direct gap is 4.00 eV, at L."]}, "run_times": {"this_calculation": ["The learned potential PET-MAD, first guess at the structure, which DFT may not use (45 atoms): 22 s on 4 vCPUs (Intel Xeon).", "r²SCAN single point, 2 runs (45 atoms): 12 s (12 k-points, spin-polarised) and 18 s (48 k-points) on 16 vCPUs (AMD EPYC).", "r²SCAN relaxation (45 atoms, 12 k-points, 5 steps): 23 s on 16 vCPUs (Intel Xeon).", "r²SCAN single point with band energies, 2 runs (45 atoms, 12 k-points): 17 s (bands at 16 k-points) and 55 s (bands at 28 k-points) on 16 vCPUs (AMD EPYC).", "Together these used 35 vCPU-minutes."]}}